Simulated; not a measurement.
{"material": "Au(111) on Mo-ended Mo₂B(001) (CuAl₂ structure)", "family": "metal films on borides", "design": {"metal": "Au(111)", "substrate": "Mo2B(001):Mo"}, "interface": "Au(111) on Mo-ended Mo₂B(001) (CuAl₂ structure)", "metal_structure": "fcc", "model": "A clean film on a clean face, at 0 K. It is strained to a common cell with at least six of its atoms to a layer, and never to a smaller one or a multiple of that, even where the two lattices match, so it usually meets the face at many different sites. The work of adhesion is the work to part them, or twice the metal's surface energy if that is less. The contact angle follows from it by the Young–Dupré equation.", "method": "r²SCAN+rVV10 with PAW at 450 eV, in the DFT code. The learned potential PET-MAD searched for the face's reconstruction and the film's placing, and DFT relaxed the lowest that it found, with the ceramic's lower half held and the film's outer layers rigid. There is no dipole correction. Each material's crystal and surface energy, and an insulator's band edges, were calculated once beforehand, and aren't among this design's timed runs.", "check_against_measurements": {"summary": "The work of adhesion was compared with published wetting, mostly read at second hand (Samsonov 1973, Passerone 2006 and 2007, and others). Nearly all is of liquid drops, whose works were divided by 0.78, the median ratio of the liquids' measured tensions to the calculated surface energies. On 18 pairs, changes were 1.21 J/m² off, against 1.36 for predicting none. All 18 were calculated to wet fully, though 13 were measured at over 90°, perhaps on oxidised faces. Each value is then twice the metal's surface energy, whatever the substrate. With one disputed pair, Cu on TiB₂, the method is no better than predicting no change. The height is unchecked. Those pairs are all on TiB₂, ZrB₂ and HfB₂, so the other borides are unchecked, as are films of Sb, Bi and compounds.", "properties": {"work of adhesion": {"bar": "missed, with an error in a change of 1.21 J/m² where at most 0.45 was allowed, and 55% of signs right where 80% were needed", "least_change_taken_as_resolved": "1.3 J/m²"}}}, "warnings": ["This face's ending names its highest atoms, or an ionic crystal's highest cation, which needn't make up its whole outer plane."], "work_of_adhesion_J_per_m2": 2.45, "work_to_part_J_per_m2": 3.74, "work_to_part_before_sides_relax_J_per_m2": 3.9, "work_to_part_by_PET_MAD_J_per_m2": 2.91, "given_back_as_sides_relax_J_per_m2": {"film": 0.08, "ceramic": 0.08}, "contact_angle_degrees": 0, "metal_surface_energy_J_per_m2": 1.22, "ceramic_surface_energy_mean_of_both_faces_J_per_m2": 3.36, "first_layer_above_highest_ceramic_atom_angstrom": 2.32, "first_layer_to_nearest_ceramic_atom": {"Au–Mo": {"least_angstrom": 2.69, "mean_angstrom": 2.75, "film_atoms": 17, "film_atoms_near_the_least": 17, "near_means_within_angstrom": 0.35}, "Au–B": {"least_angstrom": 3.41, "mean_angstrom": 3.8, "film_atoms": 17, "film_atoms_near_the_least": 7, "near_means_within_angstrom": 0.35}}, "in_the_top_angstrom_of_a_cell_of_the_bare_face": "4 Mo and 1 B", "area_angstrom2": 122.3, "film_principal_strains": [0.0251, -0.0357], "angle_as_laid_between_film_shortest_in_plane_bond_and_face_shortest_repeat_degrees": 6.3, "k_mesh": [3, 2, 1], "crystals": ["Mo₂B is indexed in I4/mcm, with a = 5.530 Å, c = 4.740 Å, as DFT relaxed it. It started from the Crystallography Open Database's entry 1511240, which PET-MAD relaxed first."], "structure_relaxed_by_PET_MAD": {"cell_angstrom": [[5.53, 5.53, 0.0], [-11.06, 11.06, 0.0], [0.0, 0.0, 28.47]], "elements": ["Mo", "Mo", "Mo", "Mo", "Mo", "Mo", "Mo", "Mo", "Mo", "Mo", "Mo", "Mo", "Mo", "Mo", "Mo", "Mo", "B", "B", "B", "B", "B", "B", "B", "B", "Mo", "Mo", "Mo", "Mo", "Mo", "Mo", "Mo", "Mo", "Mo", "Mo", "Mo", "Mo", "Mo", "Mo", "Mo", "Mo", "B", "B", "B", "B", "B", "B", "B", "B", "Mo", "Mo", "Mo", "Mo", "Mo", "Mo", "Mo", "Mo", "Mo", "Mo", "Mo", "Mo", "Mo", "Mo", "Mo", "Mo", "B", "B", "B", "B", "B", "B", "B", "B", "Mo", "Mo", "Mo", "Mo", "Mo", "Mo", "Mo", "Mo", "Mo", "Mo", "Mo", "Mo", "Mo", "Mo", "Mo", "Mo", "B", "B", "B", "B", "B", "B", "B", "B", "Au", "Au", "Au", "Au", "Au", "Au", "Au", "Au", "Au", "Au", "Au", "Au", "Au", "Au", "Au", "Au", "Au", "Au", "Au", "Au", "Au", "Au", "Au", "Au", "Au", "Au", "Au", "Au", "Au", "Au", "Au", "Au", "Au", "Au", "Au", "Au", "Au", "Au", "Au", "Au", "Au", "Au", "Au", "Au", "Au", "Au", "Au", "Au", "Au", "Au", "Au", "Au", "Au", "Au", "Au", "Au", "Au", "Au", "Au", "Au", "Au", "Au", "Au", "Au", "Au", "Au", "Au", "Au"], "positions_angstrom": [[-1.839, 4.504, 13.337], [-1.893, 10.147, 13.29], [-7.249, 10.18, 13.271], [3.757, 4.513, 13.273], [0.973, 9.152, 13.321], [-4.742, 9.305, 13.312], [-4.546, 14.947, 13.323], [1.019, 3.789, 13.332], [1.878, 6.519, 13.301], [-3.688, 6.464, 13.333], [-3.85, 12.008, 13.309], [-9.334, 12.02, 13.299], [-0.85, 1.777, 13.282], [-0.982, 7.381, 13.324], [-6.497, 7.256, 13.314], [-6.406, 12.845, 13.219], [2.808, 8.284, 12.15], [-2.821, 8.295, 12.268], [-2.771, 13.826, 12.321], [-8.289, 13.811, 12.189], [-5.522, 5.472, 12.245], [-5.532, 11.056, 11.941], [-0.01, 0.008, 12.051], [-0.009, 5.555, 12.296], [0.941, 7.347, 10.974], [-4.585, 7.33, 10.992], [-4.553, 12.925, 10.953], [0.947, 1.859, 10.936], [3.704, 6.477, 10.947], [-1.812, 6.467, 10.987], [-1.834, 11.996, 10.972], [-7.392, 12.02, 10.938], [-0.929, 3.736, 10.977], [-0.951, 9.223, 10.988], [-6.504, 9.18, 10.947], [-6.476, 14.756, 10.929], [-3.721, 4.59, 10.982], [-3.688, 10.077, 10.968], [-9.213, 10.1, 10.957], [1.811, 4.608, 10.967], [-2.764, 2.774, 9.775], [-2.761, 8.278, 9.735], [-8.292, 8.288, 9.677], [2.761, 2.784, 9.715], [-5.537, 5.526, 9.744], [-5.529, 11.056, 9.872], [0.012, 0.002, 9.779], [-0.001, 5.535, 9.712], [-1.828, 4.593, 8.545], [-1.828, 10.123, 8.545], [-7.358, 10.123, 8.545], [3.703, 4.593, 8.545], [0.938, 9.233, 8.545], [-4.593, 9.233, 8.545], [-4.593, 14.763, 8.545], [0.938, 3.702, 8.545], [1.828, 6.468, 8.545], [-3.702, 6.468, 8.545], [-3.702, 11.998, 8.545], [-9.233, 11.998, 8.545], [-0.938, 1.828, 8.545], [-0.938, 7.358, 8.545], [-6.468, 7.358, 8.545], [-6.468, 12.888, 8.545], [-5.53, 5.53, 7.391], [-5.53, 11.06, 7.391], [-11.06, 11.06, 7.391], [0.0, 5.53, 7.391], [-2.765, 2.765, 7.383], [-2.765, 8.295, 7.383], [-8.295, 8.295, 7.383], [2.765, 2.765, 7.383], [0.929, 7.368, 6.202], [-4.601, 7.368, 6.202], [-4.601, 12.898, 6.202], [0.929, 1.838, 6.202], [3.692, 6.459, 6.202], [-1.838, 6.459, 6.202], [-1.838, 11.989, 6.202], [-7.368, 11.989, 6.202], [-0.929, 3.692, 6.202], [-0.929, 9.222, 6.202], [-6.459, 9.222, 6.202], [-6.459, 14.752, 6.202], [-3.692, 4.601, 6.202], [-3.692, 10.131, 6.202], [-9.222, 10.131, 6.202], [1.838, 4.601, 6.202], [-2.765, 2.765, 5.5], [-2.765, 8.295, 5.5], [-8.295, 8.295, 5.5], [-8.295, 13.825, 5.5], [-5.53, 5.53, 5.506], [-5.53, 11.06, 5.506], [-11.06, 11.06, 5.506], [0.0, 5.53, 5.506], [-4.391, 13.735, 15.714], [-0.082, 16.796, 15.387], [-1.253, 14.336, 15.674], [-5.863, 16.362, 15.454], [-1.776, 19.204, 15.609], [-3.056, 16.385, 15.678], [-7.56, 18.738, 15.644], [-8.743, 16.026, 15.651], [-4.587, 18.859, 15.682], [-8.982, 21.084, 15.688], [-10.328, 18.34, 15.684], [-6.014, 21.255, 15.693], [-10.55, 23.353, 15.721], [-11.778, 20.62, 15.673], [-7.66, 23.547, 15.743], [-13.426, 22.872, 15.661], [-9.112, 25.892, 15.737], [-2.812, 14.966, 18.14], [-4.103, 12.372, 18.151], [0.16, 15.356, 18.095], [-4.439, 17.243, 18.106], [-5.754, 14.653, 18.089], [-1.513, 17.568, 18.039], [-6.017, 19.56, 18.14], [-7.316, 16.958, 18.074], [-3.108, 19.862, 18.119], [-7.596, 21.872, 18.168], [-8.914, 19.264, 18.147], [-4.681, 22.174, 18.147], [-9.222, 24.169, 18.183], [-10.512, 21.559, 18.152], [-11.813, 18.95, 18.164], [-12.174, 23.816, 18.159], [-13.439, 21.232, 18.176], [-1.354, 15.982, 20.603], [-2.655, 13.38, 20.603], [-3.956, 10.778, 20.603], [-2.98, 18.259, 20.603], [-4.282, 15.657, 20.603], [-5.583, 13.055, 20.603], [-4.607, 20.536, 20.603], [-5.908, 17.934, 20.603], [-7.209, 15.332, 20.603], [-6.233, 22.814, 20.603], [-7.534, 20.211, 20.603], [-8.836, 17.609, 20.603], [-7.86, 25.091, 20.603], [-9.161, 22.488, 20.603], [-10.462, 19.886, 20.603], [-10.788, 24.765, 20.603], [-12.089, 22.163, 20.603], [-4.173, 14.03, 22.97], [0.056, 16.958, 22.97], [-1.245, 14.356, 22.97], [-5.8, 16.308, 22.97], [-1.571, 19.235, 22.97], [-2.872, 16.633, 22.97], [-7.426, 18.585, 22.97], [-8.727, 15.982, 22.97], [-4.498, 18.91, 22.97], [-9.052, 20.862, 22.97], [-10.354, 18.259, 22.97], [-6.125, 21.187, 22.97], [-10.679, 23.139, 22.97], [-11.98, 20.536, 22.97], [-7.751, 23.464, 22.97], [-13.607, 22.814, 22.97], [-9.378, 25.741, 22.97]]}, "structure_relaxed_by_DFT": {"cell_angstrom": [[5.53, 5.53, 0.0], [-11.06, 11.06, 0.0], [0.0, 0.0, 28.47]], "elements": ["Mo", "Mo", "Mo", "Mo", "Mo", "Mo", "Mo", "Mo", "Mo", "Mo", "Mo", "Mo", "Mo", "Mo", "Mo", "Mo", "B", "B", "B", "B", "B", "B", "B", "B", "Mo", "Mo", "Mo", "Mo", "Mo", "Mo", "Mo", "Mo", "Mo", "Mo", "Mo", "Mo", "Mo", "Mo", "Mo", "Mo", "B", "B", "B", "B", "B", "B", "B", "B", "Mo", "Mo", "Mo", "Mo", "Mo", "Mo", "Mo", "Mo", "Mo", "Mo", "Mo", "Mo", "Mo", "Mo", "Mo", "Mo", "B", "B", "B", "B", "B", "B", "B", "B", "Mo", "Mo", "Mo", "Mo", "Mo", "Mo", "Mo", "Mo", "Mo", "Mo", "Mo", "Mo", "Mo", "Mo", "Mo", "Mo", "B", "B", "B", "B", "B", "B", "B", "B", "Au", "Au", "Au", "Au", "Au", "Au", "Au", "Au", "Au", "Au", "Au", "Au", "Au", "Au", "Au", "Au", "Au", "Au", "Au", "Au", "Au", "Au", "Au", "Au", "Au", "Au", "Au", "Au", "Au", "Au", "Au", "Au", "Au", "Au", "Au", "Au", "Au", "Au", "Au", "Au", "Au", "Au", "Au", "Au", "Au", "Au", "Au", "Au", "Au", "Au", "Au", "Au", "Au", "Au", "Au", "Au", "Au", "Au", "Au", "Au", "Au", "Au", "Au", "Au", "Au", "Au", "Au", "Au"], "positions_angstrom": [[-1.831, 4.543, 13.26], [-1.914, 10.127, 13.239], [-7.258, 10.219, 13.245], [3.76, 4.518, 13.224], [0.928, 9.179, 13.272], [-4.752, 9.239, 13.271], [-4.608, 14.883, 13.228], [0.921, 3.781, 13.286], [1.91, 6.514, 13.247], [-3.655, 6.451, 13.271], [-3.796, 12.036, 13.256], [-9.328, 11.981, 13.248], [-0.786, 1.805, 13.216], [-0.914, 7.414, 13.254], [-6.449, 7.306, 13.265], [-6.413, 12.874, 13.16], [2.796, 8.296, 12.098], [-2.804, 8.291, 12.156], [-2.764, 13.843, 12.231], [-8.314, 13.816, 12.164], [-5.527, 5.493, 12.168], [-5.521, 11.06, 11.94], [-0.004, 0.001, 11.946], [0.004, 5.572, 12.168], [0.948, 7.355, 10.924], [-4.59, 7.338, 10.942], [-4.555, 12.911, 10.909], [0.963, 1.857, 10.893], [3.703, 6.483, 10.914], [-1.816, 6.469, 10.941], [-1.828, 12.003, 10.936], [-7.382, 12.024, 10.9], [-0.936, 3.726, 10.924], [-0.95, 9.233, 10.935], [-6.503, 9.206, 10.911], [-6.491, 14.747, 10.889], [-3.718, 4.596, 10.934], [-3.7, 10.092, 10.937], [-9.207, 10.097, 10.91], [1.821, 4.597, 10.932], [-2.765, 2.776, 9.769], [-2.767, 8.285, 9.757], [-8.291, 8.285, 9.691], [2.76, 2.779, 9.702], [-5.536, 5.527, 9.752], [-5.528, 11.058, 9.832], [0.011, 0.002, 9.816], [0.003, 5.536, 9.739], [-1.828, 4.593, 8.545], [-1.828, 10.123, 8.545], [-7.358, 10.123, 8.545], [3.703, 4.593, 8.545], [0.938, 9.233, 8.545], [-4.593, 9.233, 8.545], [-4.593, 14.763, 8.545], [0.938, 3.702, 8.545], [1.828, 6.468, 8.545], [-3.702, 6.468, 8.545], [-3.702, 11.998, 8.545], [-9.233, 11.998, 8.545], [-0.938, 1.828, 8.545], [-0.938, 7.358, 8.545], [-6.468, 7.358, 8.545], [-6.468, 12.888, 8.545], [-5.53, 5.53, 7.391], [-5.53, 11.06, 7.391], [-11.06, 11.06, 7.391], [0.0, 5.53, 7.391], [-2.765, 2.765, 7.383], [-2.765, 8.295, 7.383], [-8.295, 8.295, 7.383], [2.765, 2.765, 7.383], [0.929, 7.368, 6.202], [-4.601, 7.368, 6.202], [-4.601, 12.898, 6.202], [0.929, 1.838, 6.202], [3.692, 6.459, 6.202], [-1.838, 6.459, 6.202], [-1.838, 11.989, 6.202], [-7.368, 11.989, 6.202], [-0.929, 3.692, 6.202], [-0.929, 9.222, 6.202], [-6.459, 9.222, 6.202], [-6.459, 14.752, 6.202], [-3.692, 4.601, 6.202], [-3.692, 10.131, 6.202], [-9.222, 10.131, 6.202], [1.838, 4.601, 6.202], [-2.765, 2.765, 5.5], [-2.765, 8.295, 5.5], [-8.295, 8.295, 5.5], [-8.295, 13.825, 5.5], [-5.53, 5.53, 5.506], [-5.53, 11.06, 5.506], [-11.06, 11.06, 5.506], [0.0, 5.53, 5.506], [-4.236, 13.808, 15.674], [-0.02, 16.853, 15.342], [-1.242, 14.39, 15.639], [-5.771, 16.396, 15.358], [-1.613, 19.293, 15.627], [-2.949, 16.52, 15.684], [-7.547, 18.717, 15.581], [-8.731, 16.021, 15.586], [-4.478, 18.89, 15.645], [-8.936, 21.089, 15.614], [-10.335, 18.331, 15.621], [-6.013, 21.24, 15.646], [-10.495, 23.419, 15.66], [-11.707, 20.68, 15.627], [-7.639, 23.58, 15.659], [-13.345, 22.902, 15.596], [-9.038, 25.943, 15.66], [-2.731, 15.002, 18.071], [-4.02, 12.385, 18.059], [0.243, 15.381, 17.966], [-4.376, 17.278, 18.04], [-5.659, 14.695, 18.001], [-1.409, 17.608, 17.978], [-5.974, 19.568, 18.036], [-7.26, 16.969, 17.94], [-3.044, 19.894, 18.052], [-7.551, 21.879, 18.054], [-8.877, 19.274, 18.044], [-4.637, 22.192, 18.049], [-9.162, 24.19, 18.082], [-10.455, 21.582, 18.05], [-11.774, 18.96, 18.053], [-12.103, 23.845, 18.064], [-13.367, 21.254, 18.068], [-1.318, 15.992, 20.431], [-2.62, 13.39, 20.431], [-3.921, 10.787, 20.431], [-2.945, 18.269, 20.431], [-4.246, 15.667, 20.431], [-5.547, 13.064, 20.431], [-4.571, 20.546, 20.431], [-5.872, 17.944, 20.431], [-7.174, 15.342, 20.431], [-6.198, 22.824, 20.431], [-7.499, 20.221, 20.431], [-8.8, 17.619, 20.431], [-7.824, 25.101, 20.431], [-9.126, 22.498, 20.431], [-10.427, 19.896, 20.431], [-10.752, 24.775, 20.431], [-12.053, 22.173, 20.431], [-4.138, 14.04, 22.798], [0.091, 16.968, 22.798], [-1.21, 14.366, 22.798], [-5.764, 16.317, 22.798], [-1.535, 19.245, 22.798], [-2.836, 16.643, 22.798], [-7.39, 18.595, 22.798], [-8.692, 15.992, 22.798], [-4.463, 18.92, 22.798], [-9.017, 20.872, 22.798], [-10.318, 18.269, 22.798], [-6.089, 21.197, 22.798], [-10.644, 23.149, 22.798], [-11.945, 20.546, 22.798], [-7.716, 23.474, 22.798], [-13.571, 22.824, 22.798], [-9.342, 25.751, 22.798]]}, "work_of_adhesion_is_capped": "The calculated work to part is larger than the metal's own work of cohesion, so the work of adhesion is the latter. The work to part is the interface's, and a margin of under about 0.1 J/m² doesn't settle which would break first.", "run_times": ["search of a film's placings with PET-MAD (164 atoms): 108 s on 16 vCPUs (Intel Xeon).", "r²SCAN+rVV10 relaxation of a slab, 5 runs (68 to 164 atoms): 115 to 1,161 s each on 16 vCPUs (AMD EPYC, Intel Xeon)."]}